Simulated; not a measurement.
{"title": "Selective deposition: H₂ [hydrogen] on what MoOCl₄ [tetrachlorooxomolybdenum] leaves on methylated amorphous SiO₂ (a model of SiOCH), with 2.8 Si–CH₃ and 1.4 OH per nm²", "notation": "A star marks what is bound to the surface. Where an atom is called the face's, it may be the fragment's.", "series": [{"series": "Selective deposition: H₂ [hydrogen] on what MoOCl₄ [tetrachlorooxomolybdenum] leaves on each surface", "what_changes": "the surface"}, {"series": "Selective deposition: H₂ [hydrogen] on what each precursor leaves on methylated amorphous SiO₂ (a model of SiOCH), with 2.8 Si–CH₃ and 1.4 OH per nm²", "what_changes": "the precursor"}, {"series": "Selective deposition: each co-reactant on what MoOCl₄ [tetrachlorooxomolybdenum] leaves on methylated amorphous SiO₂ (a model of SiOCH), with 2.8 Si–CH₃ and 1.4 OH per nm²", "what_changes": "the co-reactant"}], "method": {"slab": "The slab was cut from a glass that the learned potential PET-MAD-S 1.6 quenched from the melt, and that r²SCAN+rVV10 relaxed to zero stress. Its lower part is held, and the cut bonds there are capped with H or OH. That potential chose which silanols to condense, and CH₃ then took the place of four of the six OH that were left. One OH lies in the open, and the other is sheltered, on a Si that also bears a CH₃. r²SCAN+rVV10 relaxed that, and found none of a learned potential's annealed forms lower. It carries the product of the fastest first reaction that was found, O–H* + MoOCl₄ → O–MoOCl₃* + HCl. For this record DFT relaxed all but the 34 held atoms of the slab's 113 (MoSi₂₉C₄H₁₉O₅₇Cl₃), in a periodic cell of 12.05 by 12.04 Å at 91° (1.45 nm²) that is 27.5 Å high.", "dft": "Plane-wave PAW DFT, with a cutoff of 540 eV (around which the plane waves fade out), the Γ point alone, Gaussian smearing of 0.01 eV and a dipole correction. Each gas is one molecule in a box, at the same cutoff. Structures were converged on r²SCAN+rVV10's own forces, to 0.03 eV/Å unless a doubt says otherwise, by our optimiser, in which a learned potential only chooses the next point. Each energy is then a single point with a search for lower electronic states, magnetic ones included. The values in HSE06-D3(BJ), optB88-vdW, rev-vdW-DF2 and ωB97M-V are such single points on r²SCAN+rVV10's structures, and not those methods' own minima or saddles.", "search_for_poses": "The bound state is the lowest unreacted one that the searches for reactions met, so only places near the reacting sites were tried.", "search_for_reactions": "The sorts of reaction were chosen by rule, from the molecule's groups and the face's sites. Each was searched with the potential PET-MAD (PET-MAD-S 1.6, learned from r²SCAN without spin), with D3(BJ) added, from many docked starts at a few sites of each kind, by climbing from half-made bonds and by driving them. A second search with a learned potential proposed further paths. DFT followed the likeliest paths of the likeliest sorts, going by their tops and by how firmly their products are held. A product is its own path's, and a lower one may lie at another site. A saddle has a negative curvature in DFT, and was followed down on both sides. No barrier was searched for between the gas, the bound state and a path's own start. A lower path, or another reaction altogether, may exist.", "warnings": "The optimiser's points go through the program's interface for dynamics, which can warn of a trajectory's energy whenever the search jumps to an unrelated structure. A real change of electronic state at a given structure shows against its single point, and is then listed as a doubt.", "states": "All of these are r²SCAN+rVV10's, unless a key names another method. An atom's number is its place in the cell, and a bonded neighbour is any atom within about 1.3 times the sum of the covalent radii, which at a saddle can be a mere contact. Energies count from the surface before the step, with any arriving gas far away. An imaginary wavenumber is from DFT's curvature along a direction that the optimiser's model gave, so its size is a lower limit. A slab's gap and edges are those of the whole thin slab at its k-points, surface states and underside included, so they aren't the material's own. Where a molecule has no bound empty level, its LUMO is a state of its box. The dipole is the whole cell's, and is positive where its positive end is on top. Lists of vibrations hold the other atoms still, and so can give a smaller imaginary one. Positions are those of the molecule and the atoms that hold it, with the vacuum along +z."}, "known_errors": ["This method's transition states missed our check against measurements: r²SCAN+rVV10 put 18 of 19, mostly of small molecules on silicon and metals, lower against the gas than experiments do, and was off by 0.38 eV on average (76% of their mean size, or 3.7 decades in a rate at 250 °C), and rev-vdW-DF2 by 0.30 eV (59%). A second check judged r²SCAN+rVV10's mean errors by pass marks that we fixed beforehand. Its measurements are mostly of small molecules, and its desorptions mostly of weakly bound ones, near 200 K. The 55 free-energy barriers to desorption from metals were 22% off, mostly too high, which passes, but is no better than guessing one value for all (rev-vdW-DF2 was 30% off, mostly too low, and misses). Without Au and Ag r²SCAN+rVV10's error is 32%, which would miss. The 31 on bare oxides and graphite were 18% off, which passes (rev-vdW-DF2 was 29% off, and misses). The 20 prefactors of desorption were 1.5 decades off, mostly too high, which only just passes, but is no better than guessing one value for all. The 16 free-energy barriers to a first reaction on metals were 26% off, mostly too low, which misses (rev-vdW-DF2 was 26% off, mostly too low, and misses). The 14 free-energy barriers to a layer's decomposition on metals were 51% off, mostly too high, which misses, and is no better than guessing one value for all (rev-vdW-DF2 was 50% off, and misses). The worst was four times too high, in a perfect layer that left its fragments no free site, and 3 more layers gave no value. The 10 chances that a precursor reacts at a collision were 4.2 decades off, too high in 8, which misses, and is no better than guessing one value for all (rev-vdW-DF2 was 4.0 decades off, too high in 8, and misses). About half of those references are our estimates from the dose that saturates a face, whereas the calculation is for its best site. The 12 chances that H₂ or CH₄ reacts at a collision with a metal were 1.6 decades off, too high in 12, which passes (rev-vdW-DF2 was 1.0 decades off, too high in 10, and passes). The 43 full layers' densities were 27% off, which misses. On metals the outcome was right for 42 of 43 molecules that react on heating, and 18 of 27 that leave whole, which misses. Another 5 of its slowest cases hadn't ended. No rate was checked for a precursor of Mo, Ru or Hf, on a native oxide, or for any precursor on a layer.", "In r²SCAN+rVV10, 39 bound states moved by 0.02 eV on average (1% of the binding), and by 0.2 eV at most. The tops of 34 fastest reactions moved by 0.11 eV (11% of the barrier): four were lower by 0.1 to 0.5 eV, and three were higher, the worst by 0.8 and 1.2 eV. Once a slower reaction's top fell by 0.5 eV, which made it the fastest. Both searches share their potentials and their rules for sites, so they can miss the same path.", "Outside the rates, energies are electronic ones, extrapolated to no smearing, with no zero-point, thermal or entropy terms and no spin–orbit coupling. They hold for this slab and coverage, and the slab's size wasn't varied for this case.", "The face is one ideal slab, without steps, defects or impurities other than any that its description names, and it carries one such molecule in each cell.", "These are calculated steps on ideal slabs, and no forecast of whether or where a film grows, even where the methods agree. A rule that we built on such steps called 22 of 50 published cases of selective deposition rightly (44%), where always saying “no selectivity” gets 25.", "The SiOCH slab may not be in its lowest form. "], "doubts": ["This is one patch of 1.5 nm² of one glass, whose sites differ from each other and from other patches'. It has strained small rings, and hollows about 5 Å deep. Its methyls are all on top, where a real low-k film also has them inside, and often pores."], "binding": {"reference": "The binding counts from another form of the surface, 0.07 eV below the prepared one in r²SCAN+rVV10, which was met in this search, so that the surface's own rearrangement isn't taken for binding. “The surface alone” below is that form, whose levels and dipole can differ from the prepared one's.", "value": {"quantity": "adsorption energy, which is negative where it binds. With its sign turned it's the barrier to desorption, if none lies in the way of adsorption", "eV": {"r²SCAN+rVV10": -0.07, "HSE06-D3(BJ)": -0.1, "optB88-vdW": -0.11, "rev-vdW-DF2": -0.08, "ωB97M-V": -0.09}, "agreement": "The slab's 5 methods with dispersion agree on the sign, and span 0.04 eV, about a value near zero."}, "held_by": "no bond or hydrogen bond, going by distances", "shortest_distances_Å": {"its H to the face's O": 2.84}, "states": {"the surface alone": {"bonded_neighbours_Å": {"O80": "Si75 1.62, Si79 1.65", "Mo109": "O110 1.65, O106 1.86, Cl111 2.30, Cl112 2.30, Cl113 2.30"}, "bader_charges_e": {"O80": -1.67, "Mo109": 2.53}, "gap_eV": {"r²SCAN+rVV10": 2.06, "HSE06-D3(BJ)": 2.94}, "band_edges_from_the_vacuum_eV": {"r²SCAN+rVV10": {"highest_filled": -7.82, "lowest_empty": -5.76}, "HSE06-D3(BJ)": {"highest_filled": -8.44, "lowest_empty": -5.5}}, "dipole_e_Å": -0.43}, "the free molecule": {"bonded_neighbours_Å": {"H114": "H115 0.74", "H115": "H114 0.74"}, "bader_charges_e": {"H114": 0.0, "H115": 0.0}, "homo_lumo_gap_eV": {"r²SCAN+rVV10": 10.91, "HSE06-D3(BJ)": 11.49}}, "the bound molecule": {"bonded_neighbours_Å": {"O80": "Si75 1.62, Si79 1.65", "Mo109": "O110 1.65, O106 1.86, Cl112 2.30, Cl111 2.30, Cl113 2.30", "H114": "H115 0.74", "H115": "H114 0.74"}, "bader_charges_e": {"O80": -1.67, "Mo109": 2.53, "H114": 0.02, "H115": -0.01, "sum over the atoms from the gas": 0.0}, "gap_eV": {"r²SCAN+rVV10": 2.06, "HSE06-D3(BJ)": 2.94}, "dipole_e_Å": -0.44}}, "vibrations": {"method": "r²SCAN+rVV10, harmonic, with imaginary wavenumbers written as negative", "moving_atoms": "H2", "zero_point_energy_less_the_reactants_eV": 0.04, "wavenumbers_per_cm": [4392, 192, 145, 136, 130, 110]}, "positions_Å": "Si75 13.36 -3.56 14.36; Si79 11.30 6.47 14.93; O80 12.30 -4.20 15.39; O106 11.22 0.82 15.79; Mo109 12.32 1.40 17.17; O110 12.75 -0.02 17.91; Cl111 10.41 2.14 18.23; Cl112 13.46 2.92 18.48; Cl113 13.91 1.82 15.57; H114 10.55 -2.32 16.61; H115 10.41 -1.81 17.13"}, "reactions": [{"sort": "transfer of its hydrogen to the fragment's Cl", "equation": "MoOCl₃* + H₂ → MoHOCl₂* + HCl", "reacting_bonds": {"where_the_path's_search_began": "at the grafted Mo, with the molecule's hydrogen going straight to the Cl", "bonds_to_form": ["H115–Cl112", "Mo109–H114"], "bonds_to_break": ["H114–H115"], "bonds_free_to_break_or_stay": ["Mo109–Cl112"]}, "outcome": "One saddle was found on the path.", "reference": "Its energies count from another form of the surface, 0.07 eV below the prepared one in r²SCAN+rVV10.", "values": [{"quantity": "barrier, from the bound molecule to the highest saddle", "eV": {"r²SCAN+rVV10": 1.18, "HSE06-D3(BJ)": 1.2, "optB88-vdW": 1.29, "rev-vdW-DF2": 1.2, "ωB97M-V": 1.29}, "agreement": "The slab's 5 methods with dispersion span 0.11 eV, or 9% of r²SCAN+rVV10's value."}, {"quantity": "energy of the highest saddle, from the reactants apart", "eV": {"r²SCAN+rVV10": 1.11, "HSE06-D3(BJ)": 1.1, "optB88-vdW": 1.17, "rev-vdW-DF2": 1.12, "ωB97M-V": 1.21}, "agreement": "The slab's 5 methods with dispersion agree on the sign, and span 0.11 eV, or 10% of r²SCAN+rVV10's value."}, {"quantity": "reaction energy with all the products on the surface, from the reactants apart", "eV": {"r²SCAN+rVV10": 0.62, "HSE06-D3(BJ)": 0.4, "optB88-vdW": 0.68, "rev-vdW-DF2": 0.65, "ωB97M-V": 0.3}, "agreement": "The slab's 5 methods with dispersion agree on the sign, and span 0.38 eV, or 61% of r²SCAN+rVV10's value."}, {"quantity": "reaction energy with the by-product in the gas, from the reactants apart", "eV": {"r²SCAN+rVV10": 0.85, "HSE06-D3(BJ)": 0.64, "optB88-vdW": 0.93, "rev-vdW-DF2": 0.83, "ωB97M-V": 0.53}, "agreement": "The slab's 5 methods with dispersion agree on the sign, and span 0.40 eV, or 47% of r²SCAN+rVV10's value."}, {"quantity": "desorption energy of the by-product, which includes the surface's relaxation afterwards, with no barrier searched for", "eV": {"r²SCAN+rVV10": 0.23, "HSE06-D3(BJ)": 0.23, "optB88-vdW": 0.25, "rev-vdW-DF2": 0.18, "ωB97M-V": 0.23}, "agreement": "The slab's 5 methods with dispersion agree on the sign, and span 0.07 eV, or 30% of r²SCAN+rVV10's value."}], "notes": ["The search met a form of the surface 0.07 eV below the one that it began from, and energies count from the lower. A state that doesn't share that form may be too high by about as much.", "HSE06-D3(BJ)'s values are less sure, since the program warned of the saddle (dispersion reference change)."], "states": [{"state": "the path's start", "is": "a minimum", "energy_eV": 0.07, "lengths_Å": {"H115–Cl112": 3.13, "Mo109–H114": 4.28, "H114–H115": 0.74, "Mo109–Cl112": 2.3}}, {"state": "the saddle", "is": "a saddle", "energy_eV": 1.11, "lengths_Å": {"H115–Cl112": 1.7, "Mo109–H114": 1.9, "H114–H115": 0.92, "Mo109–Cl112": 2.71}, "angles_deg": {"H114–H115–Cl112": 160, "Mo109–Cl112–H115": 49, "H115–H114–Mo109": 85, "Cl112–Mo109–H114": 65}, "imaginary_wavenumber_per_cm": 523, "bonded_neighbours_Å": {"Mo109": "O110 1.66, O106 1.83, H114 1.90, H115 2.05, Cl111 2.28, Cl113 2.30, Cl112 2.71", "Cl112": "Mo109 2.71", "H114": "H115 0.92, Mo109 1.90", "H115": "H114 0.92, Mo109 2.05"}, "bader_charges_e": {"Mo109": 2.51, "Cl112": -0.57, "H114": -0.25, "H115": 0.26}, "gap_eV": {"r²SCAN+rVV10": 1.89, "HSE06-D3(BJ)": 2.83}, "dipole_e_Å": -0.33}, {"state": "the path's end", "is": "a minimum", "energy_eV": 0.62, "lengths_Å": {"H115–Cl112": 1.29, "Mo109–H114": 1.69, "H114–H115": 2.66, "Mo109–Cl112": 3.55}, "bonded_neighbours_Å": {"Mo109": "O110 1.66, O106 1.86, H114 1.69, Cl111 2.26, Cl113 2.32", "Cl112": "H115 1.29", "H114": "Mo109 1.69", "H115": "Cl112 1.29"}, "bader_charges_e": {"Mo109": 2.39, "Cl112": -0.33, "H114": -0.23, "H115": 0.32}, "gap_eV": {"r²SCAN+rVV10": 2.48, "HSE06-D3(BJ)": 3.44}, "dipole_e_Å": -0.33}, {"state": "the surface after the step", "is": "a minimum", "lengths_Å": {"Mo109–H114": 1.68}, "bonded_neighbours_Å": {"Mo109": "O110 1.66, O106 1.87, H114 1.68, Cl111 2.27, Cl113 2.29", "H114": "Mo109 1.68"}, "bader_charges_e": {"Mo109": 2.38, "H114": -0.23}, "gap_eV": {"r²SCAN+rVV10": 2.47, "HSE06-D3(BJ)": 3.42}, "band_edges_from_the_vacuum_eV": {"r²SCAN+rVV10": {"highest_filled": -7.55, "lowest_empty": -5.08}, "HSE06-D3(BJ)": {"highest_filled": -8.16, "lowest_empty": -4.74}}, "dipole_e_Å": -0.38}, {"state": "the leaving gas", "is": "a molecule of HCl", "lengths_Å": {"H115–Cl112": 1.28}, "bonded_neighbours_Å": {"Cl112": "H115 1.28", "H115": "Cl112 1.28"}, "bader_charges_e": {"Cl112": -0.29, "H115": 0.29}, "homo_lumo_gap_eV": {"r²SCAN+rVV10": 7.77, "HSE06-D3(BJ)": 8.29}}], "vibrations_at_its_top": {"method": "r²SCAN+rVV10, harmonic, with imaginary wavenumbers written as negative", "moving_atoms": "H2ClMoO", "zero_point_energy_less_the_reactants_eV": 0.11, "wavenumbers_per_cm": [2159, 1536, 1083, 1024, 951, 655, 381, 306, 271, 224, 181, 123, 109, 71, -513]}, "positions_Å": {"the saddle": "O106 11.26 0.90 15.77; Mo109 11.69 0.67 17.53; O110 13.19 1.36 17.75; Cl111 12.42 -1.49 17.42; Cl112 9.29 -0.54 17.85; Cl113 10.53 2.45 18.43; H114 11.34 0.06 19.30; H115 10.54 -0.23 18.96", "the surface after the step": "O106 11.26 0.90 15.77; Mo109 11.87 0.79 17.53; O110 13.30 1.54 17.90; Cl111 12.45 -1.41 17.38; Cl113 10.31 2.25 18.33; H114 11.27 0.08 18.94"}}, {"sort": "transfer of its hydrogen to the fragment's O", "equation": "MoOCl₃* + H₂ → MoHCl₃(OH)*", "reacting_bonds": {"where_the_path's_search_began": "at the grafted Mo, with the molecule's hydrogen going straight to the O", "bonds_to_form": ["H115–O110", "Mo109–H114"], "bonds_to_break": ["H114–H115"]}, "outcome": "One saddle was found on the path. The product has a lower form, which a learned potential found and DFT relaxed, and the way to it wasn't calculated. The reaction energy is that form's.", "reference": "Its energies count from another form of the surface, 0.08 eV below the prepared one in r²SCAN+rVV10.", "values": [{"quantity": "barrier, from the bound molecule to the highest saddle", "eV": {"r²SCAN+rVV10": 2.02, "HSE06-D3(BJ)": 2.14, "optB88-vdW": 2.11, "rev-vdW-DF2": 2.0, "ωB97M-V": 2.26}, "agreement": "The slab's 5 methods with dispersion span 0.26 eV, or 13% of r²SCAN+rVV10's value."}, {"quantity": "energy of the highest saddle, from the reactants apart", "eV": {"r²SCAN+rVV10": 1.95, "HSE06-D3(BJ)": 2.05, "optB88-vdW": 2.0, "rev-vdW-DF2": 1.92, "ωB97M-V": 2.17}, "agreement": "The slab's 5 methods with dispersion agree on the sign, and span 0.25 eV, or 13% of r²SCAN+rVV10's value."}, {"quantity": "reaction energy with all the products on the surface, from the reactants apart", "eV": {"r²SCAN+rVV10": 0.68, "HSE06-D3(BJ)": 0.5, "optB88-vdW": 0.76, "rev-vdW-DF2": 0.74, "ωB97M-V": 0.57}, "agreement": "The slab's 5 methods with dispersion agree on the sign, and span 0.26 eV, or 38% of r²SCAN+rVV10's value."}], "notes": ["The search met a form of the surface 0.08 eV below the one that it began from, and energies count from the lower. A state that doesn't share that form may be too high by about as much."], "states": [{"state": "the saddle", "is": "a saddle", "energy_eV": 1.95, "lengths_Å": {"H115–O110": 1.17, "Mo109–H114": 1.84, "H114–H115": 1.18}, "angles_deg": {"H114–H115–O110": 135, "H115–H114–Mo109": 75}, "imaginary_wavenumber_per_cm": 1422, "bonded_neighbours_Å": {"Mo109": "O110 1.79, O106 1.84, H114 1.84, H115 1.91, Cl111 2.29, Cl113 2.31, Cl112 2.36", "O110": "H115 1.17, Mo109 1.79", "H114": "Mo109 1.84", "H115": "O110 1.17, Mo109 1.91"}, "bader_charges_e": {"Mo109": 2.47, "O110": -0.85, "H114": -0.3, "H115": 0.45, "sum over the atoms from the gas": 0.15}, "gap_eV": {"r²SCAN+rVV10": 1.87, "HSE06-D3(BJ)": 2.73}, "dipole_e_Å": -0.36}, {"state": "the settled product", "bonded_neighbours_Å": {"Mo109": "H114 1.65, O110 1.85, O106 1.87, Cl112 2.27, Cl111 2.27, Cl113 2.45", "O110": "H115 0.98, Mo109 1.85", "H114": "Mo109 1.65", "H115": "O110 0.98"}, "bader_charges_e": {"Mo109": 2.33, "O110": -0.99, "H114": -0.09, "H115": 0.61}, "gap_eV": {"r²SCAN+rVV10": 1.8, "HSE06-D3(BJ)": 2.77}, "dipole_e_Å": -0.29}]}], "rates": {"about": "Rates are by transition-state theory, from each named method's energies on r²SCAN+rVV10's structures, with a value for each temperature. The spread is the range of the methods' logarithms. rev-vdW-DF2 and optB88-vdW are close kin, so their agreement shows little. Gases are ideal, with their translation, rigid rotation, symmetry number and spin. Calculated vibrations are r²SCAN+rVV10's harmonic ones, of the whole molecule and of the surface's light atoms that it engages. A small imaginary one counts as real, and any under 50 cm⁻¹ is raised to that. Estimated vibrations come from a rule of ours, which turns a gas's rigid motions into soft vibrations and is fitted to calculated ones, so their prefactors are only typical ones. On 919 calculated states, most of them outside that fit, it misses the free energy's thermal part by 12% on average (about 13-fold in a rate at 280 °C), and by far more with bulky ligands, so it's shifted to match a like calculated state where there is one. Where H₂ meets a precursor's fragment, the estimate for a top or an added product is instead the median of the like calculated ones, which misses those by 7% on average. Every site is taken to cover 0.2 nm², to match the calculated one, to ignore its neighbours and to trap each molecule that strikes it while it's empty. Desorption follows from that by detailed balance. “At once” marks a constant over kT/h, about 10¹³ s⁻¹, where this theory fails and no spread is given. A reaction's rate is how fast an unreacted site is converted for good, if that were its only reaction. A product can fall back until its by-product leaves, or until a further step uses it up, which is assumed to take a second. Only the time that a site spends unreacted is counted, so a rate can exceed that step's. The rate includes the wait for a molecule, so it can't exceed the collisions, and methods that all reach that limit may still differ on the barrier. Tunnelling, other conformers and a weakly bound molecule's free gliding are left out, so the spread isn't the whole error. These are single steps on an ideal face, and not rates of growth.", "celsius": [150, 250, 350, 450], "gas_pressure_Pa": 10, "log10_collisions_with_a_site_per_second": [5.3, 5.2, 5.2, 5.1], "the_whole_molecule": {"vibrations": "calculated", "entropy_of_adsorption_J_per_mol_K_at_250_C_and_1_bar": -65, "desorption": {"log10_prefactor_per_second_at_250_C": 12.4, "arrhenius_activation_energy_eV_at_250_C": {"optB88-vdW": 0.02, "HSE06-D3(BJ)": 0.01}, "log10_rate_constant_per_second": {"r²SCAN+rVV10": [12.6, 12.6, 12.6, 12.5], "rev-vdW-DF2": [12.5, 12.5, 12.5, 12.4], "optB88-vdW": [12.1, 12.2, 12.2, 12.2], "HSE06-D3(BJ)": [12.3, 12.3, 12.3, 12.3], "ωB97M-V": [12.4, 12.4, 12.4, 12.4], "spread": [0.5, 0.4, 0.4, 0.3]}}, "log10_share_of_sites_taken_if_it_did_not_react": {"r²SCAN+rVV10": [-7.4, -7.4, -7.4, -7.4], "rev-vdW-DF2": [-7.2, -7.3, -7.3, -7.3], "optB88-vdW": [-6.9, -7.0, -7.0, -7.1], "HSE06-D3(BJ)": [-7.0, -7.1, -7.2, -7.2], "ωB97M-V": [-7.2, -7.2, -7.3, -7.3], "spread": [0.5, 0.4, 0.4, 0.3]}}, "reactions": [{"equation": "MoOCl₃* + H₂ → MoHOCl₂* + HCl", "vibrations": "calculated", "over_its_transition_state_from_the_bound_molecule": {"log10_prefactor_per_second_at_250_C": 9.9, "arrhenius_activation_energy_eV_at_250_C": {"r²SCAN+rVV10": 1.16, "rev-vdW-DF2": 1.17, "optB88-vdW": 1.26, "HSE06-D3(BJ)": 1.17, "ωB97M-V": 1.27}, "log10_rate_constant_per_second": {"r²SCAN+rVV10": [-3.9, -1.3, 0.5, 1.8], "rev-vdW-DF2": [-4.1, -1.4, 0.4, 1.7], "optB88-vdW": [-5.2, -2.3, -0.3, 1.0], "HSE06-D3(BJ)": [-4.1, -1.4, 0.4, 1.7], "ωB97M-V": [-5.2, -2.3, -0.4, 1.0], "spread": [1.3, 1.0, 0.9, 0.8]}}, "log10_reverse_rate_constant_per_second": {"r²SCAN+rVV10": [5.8, 6.9, 7.6, 8.1], "rev-vdW-DF2": [6.2, 7.1, 7.8, 8.3], "optB88-vdW": [5.8, 6.9, 7.6, 8.1], "HSE06-D3(BJ)": [3.4, 4.9, 5.9, 6.6], "ωB97M-V": [0.9, 2.9, 4.2, 5.2], "spread": [5.3, 4.2, 3.6, 3.1]}, "desorption_of_its_by_product": {"log10_prefactor_per_second_at_250_C": 14.2, "arrhenius_activation_energy_eV_at_250_C": {"r²SCAN+rVV10": 0.15, "optB88-vdW": 0.16, "HSE06-D3(BJ)": 0.15, "ωB97M-V": 0.14}, "log10_rate_constant_per_second": {"r²SCAN+rVV10": [12.4, 12.8, 13.0, 13.1], "rev-vdW-DF2": ["at once", "at once", "at once", "at once"], "optB88-vdW": [12.3, 12.7, 12.9, 13.0], "HSE06-D3(BJ)": [12.4, 12.8, 13.0, 13.1], "ωB97M-V": [12.5, 12.8, 13.0, 13.2]}}, "log10_chance_that_a_colliding_molecule_reacts_before_it_leaves": {"r²SCAN+rVV10": [-16.6, -13.9, -12.1, -10.7], "rev-vdW-DF2": [-16.6, -13.9, -12.1, -10.8], "optB88-vdW": [-17.3, -14.5, -12.6, -11.2], "HSE06-D3(BJ)": [-16.4, -13.8, -12.0, -10.7], "ωB97M-V": [-17.7, -14.8, -12.8, -11.4], "spread": [1.3, 1.0, 0.8, 0.7]}, "log10_rate_per_site_per_second_if_it_were_the_only_reaction": {"r²SCAN+rVV10": [-11.3, -8.7, -6.9, -5.6], "rev-vdW-DF2": [-11.3, -8.7, -6.9, -5.6], "optB88-vdW": [-12.0, -9.3, -7.4, -6.0], "HSE06-D3(BJ)": [-11.2, -8.6, -6.8, -5.5], "ωB97M-V": [-12.4, -9.6, -7.6, -6.2], "spread": [1.2, 1.0, 0.8, 0.7]}}, {"equation": "MoOCl₃* + H₂ → MoHCl₃(OH)*", "note": "By r²SCAN+rVV10 at 250 °C its product mostly falls back, so its rate rests on the assumed further step, and would be higher if that is quicker.", "vibrations": "calculated and estimated", "over_its_transition_state_from_the_bound_molecule": {"log10_prefactor_per_second_at_250_C": 10.0, "log10_rate_constant_per_second": {"r²SCAN+rVV10": [-13.9, -9.3, -6.2, -4.0], "rev-vdW-DF2": [-13.6, -9.1, -6.1, -3.8], "optB88-vdW": [-14.9, -10.2, -6.9, -4.6], "HSE06-D3(BJ)": [-15.3, -10.5, -7.2, -4.8], "ωB97M-V": [-16.6, -11.5, -8.1, -5.6], "spread": [3.0, 2.4, 2.0, 1.8]}}, "log10_rate_per_site_per_second_if_it_were_the_only_reaction": {"r²SCAN+rVV10": [-21.3, -18.6, -17.3, -16.4], "rev-vdW-DF2": [-21.3, -19.0, -17.7, -16.7], "optB88-vdW": [-21.9, -19.3, -17.9, -16.9], "HSE06-D3(BJ)": [-22.3, -17.6, -15.8, -15.1], "ωB97M-V": [-23.8, -18.8, -16.4, -15.6], "spread": [2.5, 1.7, 2.1, 1.8]}}]}, "notes_on_the_results": {"doubts": ["The fragment is taken as given. By r²SCAN+rVV10 at 250 °C and 10 Pa it forms at 10^0.6 s⁻¹ for each site."]}, "run_times": ["r²SCAN+rVV10 relaxation, with the learned potential PET-MAD choosing the steps, 11 runs (113 to 115 atoms): 46 to 194 s each on 16 vCPUs (AMD EPYC, Intel Xeon).", "r²SCAN+rVV10 single point, with a search for lower electronic states, 17 runs (113 to 115 atoms): 76 to 373 s each on 16 vCPUs (AMD EPYC, Intel Xeon).", "r²SCAN+rVV10 relaxation of a molecule in the DFT code, with the learned potential PET-MAD choosing the steps, 2 runs (2 atoms): 13 to 19 s each on 8 vCPUs (AMD EPYC).", "r²SCAN+rVV10 single point of a molecule in the DFT code, with a search for lower electronic states, 2 runs (2 atoms): 18 to 31 s each on 8 vCPUs (AMD EPYC).", "search for the step's paths with the learned potential PET-MAD and D3(BJ), 2 runs (115 atoms): 1,215 to 1,491 s each on 16 vCPUs (AMD EPYC, Intel Xeon).", "first guesses at the step's saddles with the learned potential PET-MAD and D3(BJ), 2 runs (115 atoms): 407 to 481 s each on 16 vCPUs (AMD EPYC).", "searches for saddles and their ends with a learned potential, and not DFT, 6 runs (115 atoms): 10 to 193 s each on one shared H100.", "turning groups about their bonds, with no energies, 2 runs: 3 to 4 s each on 4 vCPUs (AMD EPYC).", "checks of the proposed structures with the learned potential PET-MAD and D3(BJ), 2 runs (115 atoms): 258 to 295 s each on 8 vCPUs (AMD EPYC).", "r²SCAN+rVV10 search for saddles and their ends in the DFT code, with the learned potential PET-MAD choosing the steps, 2 runs (115 atoms): 602 to 3,141 s each on 32 vCPUs (AMD EPYC, Intel Xeon).", "anneals by molecular dynamics, and relaxations with a learned potential, and not DFT, 2 runs (113 to 115 atoms): 22 to 30 s each on one shared H100.", "rev-vdW-DF2 single point of a molecule in the DFT code, with a search for lower electronic states, 2 runs (2 atoms): 10 to 22 s each on 8 vCPUs (AMD EPYC, Intel Xeon).", "optB88-vdW single point of a molecule in the DFT code, with a search for lower electronic states, 2 runs (2 atoms): 10 to 22 s each on 8 vCPUs (AMD EPYC, Intel Xeon).", "HSE06-D3(BJ) single point of a molecule in the DFT code, with a search for lower electronic states, 2 runs (2 atoms): 9 to 17 s each on 8 vCPUs (AMD EPYC, Intel Xeon).", "ωB97M-V single point of a molecule in the DFT code, with a search for lower electronic states, 2 runs (2 atoms): 25 to 62 s each on 8 vCPUs (AMD EPYC, Intel Xeon).", "rev-vdW-DF2 single point, with a search for lower electronic states, 3 runs (113 to 115 atoms): 37 to 109 s each on 16 vCPUs (AMD EPYC, Intel Xeon).", "optB88-vdW single point, with a search for lower electronic states, 3 runs (113 to 115 atoms): 39 to 120 s each on 16 vCPUs (AMD EPYC, Intel Xeon).", "HSE06-D3(BJ) single point, with a search for lower electronic states, 3 runs (113 to 115 atoms): 218 to 524 s each on 16 vCPUs (AMD EPYC, Intel Xeon).", "ωB97M-V single point, with a search for lower electronic states, 3 runs (113 to 115 atoms): 1,017 to 1,881 s each on 16 vCPUs (Intel Xeon).", "rev-vdW-DF2 single points on 4 structures in the DFT code, with a search for lower electronic states (115 atoms): 1,763 s on 16 vCPUs (Intel Xeon).", "optB88-vdW single points on 4 structures in the DFT code, with a search for lower electronic states (115 atoms): 285 s on 16 vCPUs (Intel Xeon).", "HSE06-D3(BJ) single points on 4 structures in the DFT code, with a search for lower electronic states (115 atoms): 945 s on 16 vCPUs (AMD EPYC).", "ωB97M-V single points on 4 structures in the DFT code, with a search for lower electronic states (115 atoms): 2,032 s on 16 vCPUs (AMD EPYC).", "rev-vdW-DF2 single points on 3 structures in the DFT code, with a search for lower electronic states (115 atoms): 198 s on 16 vCPUs (AMD EPYC).", "optB88-vdW single points on 3 structures in the DFT code, with a search for lower electronic states (115 atoms): 482 s on 16 vCPUs (Intel Xeon).", "HSE06-D3(BJ) single points on 3 structures in the DFT code, with a search for lower electronic states (115 atoms): 1,387 s on 16 vCPUs (Intel Xeon).", "ωB97M-V single points on 3 structures in the DFT code, with a search for lower electronic states (115 atoms): 1,797 s on 16 vCPUs (AMD EPYC).", "r²SCAN+rVV10 force constants by finite differences in the DFT code, 6 runs (113 to 115 atoms): 62 to 267 s each on 16 vCPUs (AMD EPYC, Intel Xeon).", "r²SCAN+rVV10 force constants by finite differences in the DFT code, 2 runs (2 atoms): 25 to 51 s each on 8 vCPUs (AMD EPYC, Intel Xeon)."]}